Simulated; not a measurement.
{"material": "amorphous Si₀.₉Zr₀.₁O₂ on GaN", "family": "amorphous insulators on GaN and silicon carbide", "design": {"channel": "GaN", "host": "Si", "guest": "Zr", "share": 0.1, "nitrogen": 0}, "what": "one periodic stack of amorphous Si₀.₉Zr₀.₁O₂ and GaN(0001), with two interfaces", "formula": "Ga120Zr4H18N120O89Si36", "method": "Quenched from the melt with the learned potential PET-MAD, and partly relaxed in r²SCAN with the channel's inner planes held. The barriers use this stack's line-up, HSE06 edges for the channel, and dielectric-dependent PBE0 edges for the vibrating glass. The channel is two mirrored halves, whose backs are capped with hydrogen and face each other across a gap.", "check_against_measurements": {"summary": "Barriers for holes were compared with 18 photoemission values from three groups, mostly of simple oxides on GaN. A change of insulator within one group's values was 0.63 eV off, against 1.03 eV for predicting no change, but among the metal oxides alone it was hardly better than predicting no change. Barriers for electrons failed the same check (1.6 eV off, no better than no change), and oxynitrides, the interface's own dipole and the other properties are unchecked.", "properties": {"barrier for holes": {"bar": "missed, with an error in a change of 0.63 eV, where 0.5 was allowed and predicting no change gives 1.03", "least_change_taken_as_resolved": "0.65 eV"}}, "failed": {"barrier for electrons": "an error in a change of 1.63 eV, against a bar of 0.50 and 1.60 for predicting no change"}}, "known_limit": "Against 12 measured cases on GaN and SiC, ten of this method's conduction edges were within about 0.8 eV, as often high as low. MgO's was about 3 eV too low, and that of an oxide of Al and Ti 1.5 eV too high. So a change in the barrier for electrons between insulators was no better than predicting none.", "caveats": ["By our own rule, a cell is partly crystallised if its cations' strongest Bragg peak is over half a perfect crystal's. Glassy ones have 0.15 to 0.4 of it, and some lie between.", "The hybrid's gaps of these glasses can miss those of real films by about 2 eV either way. Silica's is 9.9 eV against a measured 8.9 (Afanas'ev and Stesmans, 2000), and MgO's barriers on GaN are 2.3 eV for holes and 0.1 for electrons, against a measured 1.2 and 2.8 (Supardan and colleagues, 2019)."], "against_photoemission": "This very pair wasn't compared. In the check's SiO₂ on GaN, the barrier for holes is within 0.1 eV of the median of 2 series of measurements (whose values span 1.2 eV). This design may miss by another amount.", "quench_ps": 13.8, "partly_crystallised": false, "strongest_bragg_peak_of_the_cations": 0.247, "barriers_ev": {"electrons": 3.776, "holes": 2.461}, "r2scan_gap_at_one_k_point_ev": 2.018, "largest_force_left_ev_angstrom": 0.063, "structure_from_learned_potential": {"lattice_angstrom": [[9.567, 5.524, 0.0], [-9.567, 5.524, 0.0], [0.0, 0.0, 47.67]], "sites_fractional": [["Ga", 0.9958, 0.4936, 0.5895], ["Ga", 0.1656, 0.8301, 0.5871], ["Ga", 0.997, 0.9956, 0.5896], ["Ga", 0.1623, 0.3266, 0.5895], ["Ga", 0.3314, 0.6635, 0.5889], ["Ga", 0.3303, 0.1682, 0.5874], ["Ga", 0.502, 0.4975, 0.589], ["Ga", 0.6631, 0.8309, 0.5915], ["Ga", 0.4933, 0.9982, 0.5913], ["Ga", 0.6537, 0.3156, 0.5874], ["Ga", 0.8284, 0.6626, 0.5853], ["Ga", 0.8269, 0.1599, 0.5868], ["N", 0.1624, 0.6634, 0.5751], ["N", 0.3285, 0.0003, 0.5752], ["N", 0.1593, 0.1614, 0.5751], ["N", 0.3332, 0.4942, 0.5758], ["N", 0.4983, 0.8318, 0.5766], ["N", 0.4975, 0.3318, 0.574], ["N", 0.6642, 0.6668, 0.5749], ["N", 0.8309, 0.9919, 0.5757], ["N", 0.6591, 0.1558, 0.573], ["N", 0.8259, 0.491, 0.5768], ["N", 0.9981, 0.8288, 0.575], ["N", 0.9953, 0.3279, 0.5748], ["Ga", 0.1664, 0.6661, 0.5342], ["Ga", 0.334, 0.0007, 0.5343], ["Ga", 0.1653, 0.1663, 0.5343], ["Ga", 0.3334, 0.4989, 0.5348], ["Ga", 0.5005, 0.8339, 0.5353], ["Ga", 0.4998, 0.3337, 0.5338], ["Ga", 0.6652, 0.6672, 0.5341], ["Ga", 0.8326, 0.998, 0.5347], ["Ga", 0.6652, 0.1646, 0.5334], ["Ga", 0.8326, 0.4978, 0.5345], ["Ga", 0.0005, 0.8338, 0.5338], ["Ga", 0.9996, 0.3325, 0.5343], ["N", 0.0, 0.5, 0.5207], ["N", 0.1667, 0.8333, 0.5207], ["N", 0.0, 0.0, 0.5207], ["N", 0.1667, 0.3333, 0.5207], ["N", 0.3333, 0.6667, 0.5207], ["N", 0.3333, 0.1667, 0.5207], ["N", 0.5, 0.5, 0.5207], ["N", 0.6667, 0.8333, 0.5207], ["N", 0.5, 0.0, 0.5207], ["N", 0.6667, 0.3333, 0.5207], ["N", 0.8333, 0.6667, 0.5207], ["N", 0.8333, 0.1667, 0.5207], ["Ga", 0.0, 0.5, 0.4796], ["Ga", 0.1667, 0.8333, 0.4796], ["Ga", 0.0, 0.0, 0.4796], ["Ga", 0.1667, 0.3333, 0.4796], ["Ga", 0.3333, 0.6667, 0.4796], ["Ga", 0.3333, 0.1667, 0.4796], ["Ga", 0.5, 0.5, 0.4796], ["Ga", 0.6667, 0.8333, 0.4796], ["Ga", 0.5, 0.0, 0.4796], ["Ga", 0.6667, 0.3333, 0.4796], ["Ga", 0.8333, 0.6667, 0.4796], ["Ga", 0.8333, 0.1667, 0.4796], ["N", 0.1667, 0.6667, 0.4662], ["N", 0.3333, 1.0, 0.4662], ["N", 0.1667, 0.1667, 0.4662], ["N", 0.3333, 0.5, 0.4662], ["N", 0.5, 0.8333, 0.4662], ["N", 0.5, 0.3333, 0.4662], ["N", 0.6667, 0.6667, 0.4662], ["N", 0.8333, 1.0, 0.4662], ["N", 0.6667, 0.1667, 0.4662], ["N", 0.8333, 0.5, 0.4662], ["N", 0.0, 0.8333, 0.4662], ["N", 1.0, 0.3333, 0.4662], ["Ga", 0.1667, 0.6667, 0.4251], ["Ga", 0.3333, 1.0, 0.4251], ["Ga", 0.1667, 0.1667, 0.4251], ["Ga", 0.3333, 0.5, 0.4251], ["Ga", 0.5, 0.8333, 0.4251], ["Ga", 0.5, 0.3333, 0.4251], ["Ga", 0.6667, 0.6667, 0.4251], ["Ga", 0.8333, 1.0, 0.4251], ["Ga", 0.6667, 0.1667, 0.4251], ["Ga", 0.8333, 0.5, 0.4251], ["Ga", 0.0, 0.8333, 0.4251], ["Ga", 1.0, 0.3333, 0.4251], ["N", 0.0, 0.5, 0.4117], ["N", 0.1667, 0.8333, 0.4117], ["N", 0.0, 0.0, 0.4117], ["N", 0.1667, 0.3333, 0.4117], ["N", 0.3333, 0.6667, 0.4117], ["N", 0.3333, 0.1667, 0.4117], ["N", 0.5, 0.5, 0.4117], ["N", 0.6667, 0.8333, 0.4117], ["N", 0.5, 0.0, 0.4117], ["N", 0.6667, 0.3333, 0.4117], ["N", 0.8333, 0.6667, 0.4117], ["N", 0.8333, 0.1667, 0.4117], ["Ga", 0.0, 0.5, 0.3707], ["Ga", 0.1667, 0.8333, 0.3707], ["Ga", 0.0, 0.0, 0.3707], ["Ga", 0.1667, 0.3333, 0.3707], ["Ga", 0.3333, 0.6667, 0.3707], ["Ga", 0.3333, 0.1667, 0.3707], ["Ga", 0.5, 0.5, 0.3707], ["Ga", 0.6667, 0.8333, 0.3707], ["Ga", 0.5, 0.0, 0.3707], ["Ga", 0.6667, 0.3333, 0.3707], ["Ga", 0.8333, 0.6667, 0.3707], ["Ga", 0.8333, 0.1667, 0.3707], ["N", 0.1667, 0.6667, 0.3572], ["N", 0.3333, 1.0, 0.3572], ["N", 0.1667, 0.1667, 0.3572], ["N", 0.3333, 0.5, 0.3572], ["N", 0.5, 0.8333, 0.3572], ["N", 0.5, 0.3333, 0.3572], ["N", 0.6667, 0.6667, 0.3572], ["N", 0.8333, 1.0, 0.3572], ["N", 0.6667, 0.1667, 0.3572], ["N", 0.8333, 0.5, 0.3572], ["N", 0.0, 0.8333, 0.3572], ["N", 1.0, 0.3333, 0.3572], ["H", 0.3333, 1.0, 0.3358], ["H", 0.1667, 0.1667, 0.3358], ["H", 0.3333, 0.5, 0.3358], ["H", 0.5, 0.8333, 0.3358], ["H", 0.6667, 0.6667, 0.3358], ["H", 0.6667, 0.1667, 0.3358], ["H", 0.8333, 0.5, 0.3358], ["H", 0.0, 0.8333, 0.3358], ["H", 1.0, 0.3333, 0.3358], ["Ga", 0.002, 0.5069, 0.9986], ["Ga", 0.1698, 0.8298, 0.9982], ["Ga", 0.0045, 0.0118, 0.0016], ["Ga", 0.1583, 0.3206, 0.0028], ["Ga", 0.3257, 0.6605, 0.002], ["Ga", 0.3441, 0.1703, 0.0013], ["Ga", 0.497, 0.501, 0.0004], ["Ga", 0.6626, 0.8289, 0.9976], ["Ga", 0.4995, 0.9967, 0.006], ["Ga", 0.6676, 0.3358, 0.0059], ["Ga", 0.836, 0.6784, 0.9948], ["Ga", 0.8375, 0.1686, 0.9963], ["N", 0.1637, 0.6663, 0.0152], ["N", 0.3338, 0.9987, 0.0133], ["N", 0.1787, 0.1662, 0.016], ["N", 0.327, 0.4916, 0.0145], ["N", 0.4972, 0.83, 0.0142], ["N", 0.5046, 0.3393, 0.0154], ["N", 0.6672, 0.6662, 0.0124], ["N", 0.8278, 0.9987, 0.0122], ["N", 0.6673, 0.1665, 0.0132], ["N", 0.8323, 0.507, 0.0119], ["N", 0.0043, 0.8395, 0.0111], ["N", 0.997, 0.3361, 0.0125], ["Ga", 0.1661, 0.6666, 0.0549], ["Ga", 0.3314, 0.9991, 0.0549], ["Ga", 0.1683, 0.1666, 0.0559], ["Ga", 0.3328, 0.4987, 0.055], ["Ga", 0.5001, 0.8314, 0.0552], ["Ga", 0.4996, 0.3346, 0.0558], ["Ga", 0.6678, 0.6667, 0.0534], ["Ga", 0.8316, 0.9994, 0.0537], ["Ga", 0.6683, 0.1667, 0.0553], ["Ga", 0.8353, 0.5037, 0.054], ["Ga", 0.0005, 0.8335, 0.0532], ["Ga", 0.9992, 0.3344, 0.0539], ["N", 0.0, 0.5, 0.0679], ["N", 0.1667, 0.8333, 0.0679], ["N", 0.0, 0.0, 0.0679], ["N", 0.1667, 0.3333, 0.0679], ["N", 0.3333, 0.6667, 0.0679], ["N", 0.3333, 0.1667, 0.0679], ["N", 0.5, 0.5, 0.0679], ["N", 0.6667, 0.8333, 0.0679], ["N", 0.5, 0.0, 0.0679], ["N", 0.6667, 0.3333, 0.0679], ["N", 0.8333, 0.6667, 0.0679], ["N", 0.8333, 0.1667, 0.0679], ["Ga", 0.0, 0.5, 0.109], ["Ga", 0.1667, 0.8333, 0.109], ["Ga", 0.0, 0.0, 0.109], ["Ga", 0.1667, 0.3333, 0.109], ["Ga", 0.3333, 0.6667, 0.109], ["Ga", 0.3333, 0.1667, 0.109], ["Ga", 0.5, 0.5, 0.109], ["Ga", 0.6667, 0.8333, 0.109], ["Ga", 0.5, 0.0, 0.109], ["Ga", 0.6667, 0.3333, 0.109], ["Ga", 0.8333, 0.6667, 0.109], ["Ga", 0.8333, 0.1667, 0.109], ["N", 0.1667, 0.6667, 0.1224], ["N", 0.3333, 1.0, 0.1224], ["N", 0.1667, 0.1667, 0.1224], ["N", 0.3333, 0.5, 0.1224], ["N", 0.5, 0.8333, 0.1224], ["N", 0.5, 0.3333, 0.1224], ["N", 0.6667, 0.6667, 0.1224], ["N", 0.8333, 1.0, 0.1224], ["N", 0.6667, 0.1667, 0.1224], ["N", 0.8333, 0.5, 0.1224], ["N", 0.0, 0.8333, 0.1224], ["N", 1.0, 0.3333, 0.1224], ["Ga", 0.1667, 0.6667, 0.1634], ["Ga", 0.3333, 1.0, 0.1634], ["Ga", 0.1667, 0.1667, 0.1634], ["Ga", 0.3333, 0.5, 0.1634], ["Ga", 0.5, 0.8333, 0.1634], ["Ga", 0.5, 0.3333, 0.1634], ["Ga", 0.6667, 0.6667, 0.1634], ["Ga", 0.8333, 1.0, 0.1634], ["Ga", 0.6667, 0.1667, 0.1634], ["Ga", 0.8333, 0.5, 0.1634], ["Ga", 0.0, 0.8333, 0.1634], ["Ga", 1.0, 0.3333, 0.1634], ["N", 0.0, 0.5, 0.1769], ["N", 0.1667, 0.8333, 0.1769], ["N", 0.0, 0.0, 0.1769], ["N", 0.1667, 0.3333, 0.1769], ["N", 0.3333, 0.6667, 0.1769], ["N", 0.3333, 0.1667, 0.1769], ["N", 0.5, 0.5, 0.1769], ["N", 0.6667, 0.8333, 0.1769], ["N", 0.5, 0.0, 0.1769], ["N", 0.6667, 0.3333, 0.1769], ["N", 0.8333, 0.6667, 0.1769], ["N", 0.8333, 0.1667, 0.1769], ["Ga", 0.0, 0.5, 0.2179], ["Ga", 0.1667, 0.8333, 0.2179], ["Ga", 0.0, 0.0, 0.2179], ["Ga", 0.1667, 0.3333, 0.2179], ["Ga", 0.3333, 0.6667, 0.2179], ["Ga", 0.3333, 0.1667, 0.2179], ["Ga", 0.5, 0.5, 0.2179], ["Ga", 0.6667, 0.8333, 0.2179], ["Ga", 0.5, 0.0, 0.2179], ["Ga", 0.6667, 0.3333, 0.2179], ["Ga", 0.8333, 0.6667, 0.2179], ["Ga", 0.8333, 0.1667, 0.2179], ["N", 0.1667, 0.6667, 0.2314], ["N", 0.3333, 1.0, 0.2314], ["N", 0.1667, 0.1667, 0.2314], ["N", 0.3333, 0.5, 0.2314], ["N", 0.5, 0.8333, 0.2314], ["N", 0.5, 0.3333, 0.2314], ["N", 0.6667, 0.6667, 0.2314], ["N", 0.8333, 1.0, 0.2314], ["N", 0.6667, 0.1667, 0.2314], ["N", 0.8333, 0.5, 0.2314], ["N", 0.0, 0.8333, 0.2314], ["N", 1.0, 0.3333, 0.2314], ["H", 0.3333, 1.0, 0.2528], ["H", 0.1667, 0.1667, 0.2528], ["H", 0.3333, 0.5, 0.2528], ["H", 0.5, 0.8333, 0.2528], ["H", 0.6667, 0.6667, 0.2528], ["H", 0.6667, 0.1667, 0.2528], ["H", 0.8333, 0.5, 0.2528], ["H", 0.0, 0.8333, 0.2528], ["H", 1.0, 0.3333, 0.2528], ["O", 0.0905, 0.5427, 0.7709], ["O", 0.8528, 0.333, 0.7501], ["Si", 0.6082, 0.8137, 0.6609], ["O", 0.3921, 0.0734, 0.7708], ["Si", 0.9009, 0.9145, 0.8714], ["Si", 0.8382, 0.1972, 0.9284], ["O", 0.7658, 0.9302, 0.8678], ["O", 0.5925, 0.9794, 0.7776], ["O", 0.8699, 0.5698, 0.7605], ["O", 0.9961, 0.9634, 0.6282], ["Si", 0.3485, 0.1818, 0.6554], ["Si", 0.0968, 0.6754, 0.9422], ["O", 0.7617, 0.1075, 0.6218], ["Si", 0.0748, 0.1466, 0.9421], ["Zr", 0.0715, 0.1971, 0.6874], ["O", 0.2941, 0.2861, 0.8802], ["Si", 0.8426, 0.7378, 0.8172], ["O", 0.0386, 0.9857, 0.94], ["O", 0.1341, 0.0768, 0.7597], ["Si", 0.9364, 0.819, 0.931], ["O", 0.6549, 0.4123, 0.8267], ["O", 0.2909, 0.6145, 0.6253], ["Si", 0.6434, 0.2815, 0.6508], ["O", 0.0193, 0.2345, 0.7626], ["O", 0.4622, 0.4754, 0.9622], ["Zr", 0.4285, 0.3717, 0.7086], ["O", 0.0448, 0.0281, 0.7079], ["O", 0.7508, 0.4441, 0.6444], ["O", 0.8704, 0.8251, 0.9005], ["Si", 0.2681, 0.3802, 0.8134], ["Si", 0.2775, 0.8791, 0.6476], ["O", 0.2469, 0.079, 0.8472], ["O", 0.4887, 0.2211, 0.8741], ["Zr", 0.4472, 0.6768, 0.9381], ["O", 0.4247, 0.4365, 0.8241], ["O", 0.9879, 0.5502, 0.9627], ["O", 0.2804, 0.031, 0.7209], ["Si", 0.9126, 0.3482, 0.8776], ["O", 0.271, 0.3258, 0.7822], ["O", 0.6767, 0.6582, 0.825], ["O", 0.5521, 0.9494, 0.8696], ["Si", 0.4016, 0.324, 0.9464], ["O", 0.1424, 0.3319, 0.628], ["Si", 0.9773, 0.8232, 0.6415], ["O", 0.2627, 0.7705, 0.6715], ["O", 0.7204, 0.0583, 0.9123], ["O", 0.5563, 0.5012, 0.6261], ["O", 0.3031, 0.6489, 0.715], ["O", 0.9009, 0.116, 0.666], ["O", 0.8353, 0.6862, 0.6269], ["O", 0.5273, 0.0443, 0.7284], ["O", 0.0178, 0.7376, 0.9233], ["O", 0.0395, 0.0673, 0.8754], ["O", 0.3861, 0.9061, 0.6233], ["Si", 0.3019, 0.6535, 0.6812], ["Si", 0.9075, 0.2302, 0.7397], ["Si", 0.4034, 0.8529, 0.886], ["O", 0.2388, 0.2966, 0.7272], ["O", 0.8241, 0.1883, 0.8651], ["O", 0.4119, 0.2081, 0.9654], ["Si", 0.6146, 0.9792, 0.744], ["O", 0.6818, 0.5814, 0.6771], ["Si", 0.1811, 0.1714, 0.8588], ["O", 0.7988, 0.7112, 0.7258], ["O", 0.4573, 0.6905, 0.6715], ["O", 0.2939, 0.0187, 0.6623], ["O", 0.0143, 0.4828, 0.6274], ["O", 0.4811, 0.5552, 0.7242], ["Si", 0.792, 0.7329, 0.6924], ["O", 0.3607, 0.6194, 0.7659], ["O", 0.3362, 0.5365, 0.9066], ["Si", 0.5791, 0.4999, 0.8363], ["O", 0.5098, 0.2725, 0.6691], ["O", 0.7254, 0.8263, 0.6838], ["O", 0.6457, 0.792, 0.6294], ["O", 0.7985, 0.1992, 0.9607], ["Si", 0.1646, 0.2351, 0.7581], ["O", 0.2987, 0.699, 0.8722], ["Si", 0.8923, 0.7224, 0.7538], ["O", 0.457, 0.0544, 0.8322], ["Si", 0.4589, 0.3416, 0.8857], ["O", 0.8642, 0.4003, 0.8023], ["O", 0.6127, 0.7986, 0.9616], ["O", 0.2372, 0.2593, 0.9392], ["Zr", 0.4271, 0.9596, 0.7971], ["O", 0.2028, 0.8095, 0.9619], ["O", 0.9935, 0.2842, 0.7111], ["Si", 0.3819, 0.0736, 0.8592], ["O", 0.9203, 0.8573, 0.841], ["O", 0.2274, 0.5016, 0.812], ["O", 0.9405, 0.7887, 0.6746], ["O", 0.3024, 0.6199, 0.9655], ["O", 0.319, 0.2021, 0.6242], ["O", 0.5579, 0.8194, 0.7342], ["Si", 0.4278, 0.1061, 0.738], ["O", 0.2824, 0.2538, 0.6761], ["Si", 0.2163, 0.5621, 0.8931], ["Si", 0.8215, 0.4663, 0.8281], ["O", 0.0483, 0.8282, 0.7425], ["O", 0.8411, 0.7438, 0.9587], ["O", 0.1177, 0.8115, 0.6311], ["O", 0.5781, 0.2121, 0.6209], ["O", 0.1824, 0.4952, 0.6713], ["O", 0.4939, 0.3607, 0.9185], ["O", 0.2839, 0.7602, 0.7988], ["O", 0.8656, 0.4381, 0.8584], ["O", 0.3287, 0.9471, 0.8818], ["Si", 0.1524, 0.4785, 0.637], ["O", 0.8608, 0.7788, 0.7835], ["O", 0.0355, 0.162, 0.975], ["O", 0.4388, 0.829, 0.9175], ["O", 0.7776, 0.0731, 0.736], ["O", 0.9041, 0.6337, 0.8223], ["O", 0.1574, 0.2539, 0.8332], ["Si", 0.2392, 0.6072, 0.7871], ["O", 0.4972, 0.2735, 0.7314], ["O", 0.5618, 0.4883, 0.8701], ["O", 0.153, 0.6108, 0.9188], ["O", 0.7283, 0.2241, 0.6681], ["O", 0.8621, 0.333, 0.9103], ["O", 0.9829, 0.1922, 0.924], ["Si", 0.7581, 0.1045, 0.6551], ["Si", 0.6952, 0.5536, 0.6436], ["Si", 0.125, 0.9884, 0.7318], ["O", 0.6175, 0.9629, 0.6649], ["Si", 0.7145, 0.0346, 0.8785], ["O", 0.0839, 0.4284, 0.8775], ["Si", 0.922, 0.4643, 0.7713], ["Si", 0.4277, 0.6608, 0.735]]}, "structure_after_r2scan": {"lattice_angstrom": [[9.567, 5.524, 0.0], [-9.567, 5.524, 0.0], [0.0, 0.0, 47.67]], "sites_fractional": [["Ga", 0.9992, 0.4952, 0.5896], ["Ga", 0.1669, 0.8312, 0.5872], ["Ga", 0.9989, 0.9975, 0.5894], ["Ga", 0.1649, 0.329, 0.5895], ["Ga", 0.3338, 0.664, 0.5882], ["Ga", 0.3328, 0.17, 0.5877], ["Ga", 0.5053, 0.4981, 0.5894], ["Ga", 0.6651, 0.8315, 0.5909], ["Ga", 0.4933, 0.9968, 0.5904], ["Ga", 0.6573, 0.3176, 0.5878], ["Ga", 0.8309, 0.6643, 0.5856], ["Ga", 0.8299, 0.1621, 0.5867], ["N", 0.1647, 0.6652, 0.575], ["N", 0.3294, 0.0011, 0.5751], ["N", 0.162, 0.1633, 0.5753], ["N", 0.3364, 0.4952, 0.5757], ["N", 0.5, 0.8324, 0.5762], ["N", 0.5005, 0.3326, 0.5741], ["N", 0.6666, 0.6677, 0.5749], ["N", 0.8326, 0.9937, 0.5756], ["N", 0.6602, 0.1559, 0.5734], ["N", 0.8288, 0.4928, 0.577], ["N", 0.9999, 0.8303, 0.575], ["N", 0.9984, 0.3301, 0.5747], ["Ga", 0.1665, 0.6663, 0.5342], ["Ga", 0.3337, 0.0008, 0.5342], ["Ga", 0.1657, 0.1666, 0.5344], ["Ga", 0.334, 0.4988, 0.5348], ["Ga", 0.5008, 0.834, 0.535], ["Ga", 0.5002, 0.3339, 0.5339], ["Ga", 0.6655, 0.6672, 0.5342], ["Ga", 0.8329, 0.9984, 0.5347], ["Ga", 0.6653, 0.1646, 0.5336], ["Ga", 0.8329, 0.498, 0.5347], ["Ga", 0.0006, 0.834, 0.5339], ["Ga", 0.0002, 0.3329, 0.5343], ["N", 0.0, 0.5, 0.5207], ["N", 0.1667, 0.8333, 0.5207], ["N", 0.0, 0.0, 0.5207], ["N", 0.1667, 0.3333, 0.5207], ["N", 0.3333, 0.6667, 0.5207], ["N", 0.3333, 0.1667, 0.5207], ["N", 0.5, 0.5, 0.5207], ["N", 0.6667, 0.8333, 0.5207], ["N", 0.5, 0.0, 0.5207], ["N", 0.6667, 0.3333, 0.5207], ["N", 0.8333, 0.6667, 0.5207], ["N", 0.8333, 0.1667, 0.5207], ["Ga", 0.0, 0.5, 0.4796], ["Ga", 0.1667, 0.8333, 0.4796], ["Ga", 0.0, 0.0, 0.4796], ["Ga", 0.1667, 0.3333, 0.4796], ["Ga", 0.3333, 0.6667, 0.4796], ["Ga", 0.3333, 0.1667, 0.4796], ["Ga", 0.5, 0.5, 0.4796], ["Ga", 0.6667, 0.8333, 0.4796], ["Ga", 0.5, 0.0, 0.4796], ["Ga", 0.6667, 0.3333, 0.4796], ["Ga", 0.8333, 0.6667, 0.4796], ["Ga", 0.8333, 0.1667, 0.4796], ["N", 0.1667, 0.6667, 0.4662], ["N", 0.3333, 1.0, 0.4662], ["N", 0.1667, 0.1667, 0.4662], ["N", 0.3333, 0.5, 0.4662], ["N", 0.5, 0.8333, 0.4662], ["N", 0.5, 0.3333, 0.4662], ["N", 0.6667, 0.6667, 0.4662], ["N", 0.8333, 1.0, 0.4662], ["N", 0.6667, 0.1667, 0.4662], ["N", 0.8333, 0.5, 0.4662], ["N", 0.0, 0.8333, 0.4662], ["N", 1.0, 0.3333, 0.4662], ["Ga", 0.1667, 0.6667, 0.4251], ["Ga", 0.3333, 1.0, 0.4251], ["Ga", 0.1667, 0.1667, 0.4251], ["Ga", 0.3333, 0.5, 0.4251], ["Ga", 0.5, 0.8333, 0.4251], ["Ga", 0.5, 0.3333, 0.4251], ["Ga", 0.6667, 0.6667, 0.4251], ["Ga", 0.8333, 1.0, 0.4251], ["Ga", 0.6667, 0.1667, 0.4251], ["Ga", 0.8333, 0.5, 0.4251], ["Ga", 0.0, 0.8333, 0.4251], ["Ga", 1.0, 0.3333, 0.4251], ["N", 0.0, 0.5, 0.4117], ["N", 0.1667, 0.8333, 0.4117], ["N", 0.0, 0.0, 0.4117], ["N", 0.1667, 0.3333, 0.4117], ["N", 0.3333, 0.6667, 0.4117], ["N", 0.3333, 0.1667, 0.4117], ["N", 0.5, 0.5, 0.4117], ["N", 0.6667, 0.8333, 0.4117], ["N", 0.5, 0.0, 0.4117], ["N", 0.6667, 0.3333, 0.4117], ["N", 0.8333, 0.6667, 0.4117], ["N", 0.8333, 0.1667, 0.4117], ["Ga", 0.0, 0.5, 0.3707], ["Ga", 0.1667, 0.8333, 0.3707], ["Ga", 0.0, 0.0, 0.3707], ["Ga", 0.1667, 0.3333, 0.3707], ["Ga", 0.3333, 0.6667, 0.3707], ["Ga", 0.3333, 0.1667, 0.3707], ["Ga", 0.5, 0.5, 0.3707], ["Ga", 0.6667, 0.8333, 0.3707], ["Ga", 0.5, 0.0, 0.3707], ["Ga", 0.6667, 0.3333, 0.3707], ["Ga", 0.8333, 0.6667, 0.3707], ["Ga", 0.8333, 0.1667, 0.3707], ["N", 0.1667, 0.6667, 0.3572], ["N", 0.3333, 1.0, 0.3572], ["N", 0.1667, 0.1667, 0.3572], ["N", 0.3333, 0.5, 0.3572], ["N", 0.5, 0.8333, 0.3572], ["N", 0.5, 0.3333, 0.3572], ["N", 0.6667, 0.6667, 0.3572], ["N", 0.8333, 1.0, 0.3572], ["N", 0.6667, 0.1667, 0.3572], ["N", 0.8333, 0.5, 0.3572], ["N", 0.0, 0.8333, 0.3572], ["N", 1.0, 0.3333, 0.3572], ["H", 0.3333, 1.0, 0.3358], ["H", 0.1667, 0.1667, 0.3358], ["H", 0.3333, 0.5, 0.3358], ["H", 0.5, 0.8333, 0.3358], ["H", 0.6667, 0.6667, 0.3358], ["H", 0.6667, 0.1667, 0.3358], ["H", 0.8333, 0.5, 0.3358], ["H", 0.0, 0.8333, 0.3358], ["H", 1.0, 0.3333, 0.3358], ["Ga", 0.0035, 0.5102, 0.9986], ["Ga", 0.1718, 0.8328, 0.9984], ["Ga", 0.0076, 0.0163, 0.0004], ["Ga", 0.1607, 0.3257, 0.0022], ["Ga", 0.3266, 0.6627, 0.0018], ["Ga", 0.3438, 0.1725, 0.001], ["Ga", 0.4971, 0.5023, 0.0], ["Ga", 0.6635, 0.8308, 0.997], ["Ga", 0.5004, 0.9988, 0.0055], ["Ga", 0.6692, 0.3381, 0.0053], ["Ga", 0.8376, 0.6816, 0.9943], ["Ga", 0.8391, 0.1734, 0.9962], ["N", 0.1654, 0.6691, 0.0154], ["N", 0.3355, 0.002, 0.0133], ["N", 0.179, 0.1689, 0.0158], ["N", 0.3288, 0.4946, 0.0145], ["N", 0.4986, 0.8322, 0.0139], ["N", 0.5056, 0.3409, 0.015], ["N", 0.6681, 0.6678, 0.012], ["N", 0.8308, 0.0021, 0.0114], ["N", 0.6685, 0.1687, 0.0131], ["N", 0.8336, 0.5094, 0.0118], ["N", 0.0057, 0.8427, 0.0109], ["N", 0.9984, 0.3396, 0.0127], ["Ga", 0.1663, 0.6668, 0.0549], ["Ga", 0.3315, 0.9995, 0.0547], ["Ga", 0.1681, 0.1667, 0.0556], ["Ga", 0.3327, 0.4988, 0.0548], ["Ga", 0.5001, 0.8316, 0.0549], ["Ga", 0.4997, 0.3349, 0.0554], ["Ga", 0.6678, 0.6668, 0.0531], ["Ga", 0.8321, 0.9998, 0.0532], ["Ga", 0.6683, 0.167, 0.0551], ["Ga", 0.8354, 0.5041, 0.0538], ["Ga", 0.0006, 0.8341, 0.0529], ["Ga", 0.9995, 0.3349, 0.0538], ["N", 0.0, 0.5, 0.0679], ["N", 0.1667, 0.8333, 0.0679], ["N", 0.0, 0.0, 0.0679], ["N", 0.1667, 0.3333, 0.0679], ["N", 0.3333, 0.6667, 0.0679], ["N", 0.3333, 0.1667, 0.0679], ["N", 0.5, 0.5, 0.0679], ["N", 0.6667, 0.8333, 0.0679], ["N", 0.5, 0.0, 0.0679], ["N", 0.6667, 0.3333, 0.0679], ["N", 0.8333, 0.6667, 0.0679], ["N", 0.8333, 0.1667, 0.0679], ["Ga", 0.0, 0.5, 0.109], ["Ga", 0.1667, 0.8333, 0.109], ["Ga", 0.0, 0.0, 0.109], ["Ga", 0.1667, 0.3333, 0.109], ["Ga", 0.3333, 0.6667, 0.109], ["Ga", 0.3333, 0.1667, 0.109], ["Ga", 0.5, 0.5, 0.109], ["Ga", 0.6667, 0.8333, 0.109], ["Ga", 0.5, 0.0, 0.109], ["Ga", 0.6667, 0.3333, 0.109], ["Ga", 0.8333, 0.6667, 0.109], ["Ga", 0.8333, 0.1667, 0.109], ["N", 0.1667, 0.6667, 0.1224], ["N", 0.3333, 1.0, 0.1224], ["N", 0.1667, 0.1667, 0.1224], ["N", 0.3333, 0.5, 0.1224], ["N", 0.5, 0.8333, 0.1224], ["N", 0.5, 0.3333, 0.1224], ["N", 0.6667, 0.6667, 0.1224], ["N", 0.8333, 1.0, 0.1224], ["N", 0.6667, 0.1667, 0.1224], ["N", 0.8333, 0.5, 0.1224], ["N", 0.0, 0.8333, 0.1224], ["N", 1.0, 0.3333, 0.1224], ["Ga", 0.1667, 0.6667, 0.1634], ["Ga", 0.3333, 1.0, 0.1634], ["Ga", 0.1667, 0.1667, 0.1634], ["Ga", 0.3333, 0.5, 0.1634], ["Ga", 0.5, 0.8333, 0.1634], ["Ga", 0.5, 0.3333, 0.1634], ["Ga", 0.6667, 0.6667, 0.1634], ["Ga", 0.8333, 1.0, 0.1634], ["Ga", 0.6667, 0.1667, 0.1634], ["Ga", 0.8333, 0.5, 0.1634], ["Ga", 0.0, 0.8333, 0.1634], ["Ga", 1.0, 0.3333, 0.1634], ["N", 0.0, 0.5, 0.1769], ["N", 0.1667, 0.8333, 0.1769], ["N", 0.0, 0.0, 0.1769], ["N", 0.1667, 0.3333, 0.1769], ["N", 0.3333, 0.6667, 0.1769], ["N", 0.3333, 0.1667, 0.1769], ["N", 0.5, 0.5, 0.1769], ["N", 0.6667, 0.8333, 0.1769], ["N", 0.5, 0.0, 0.1769], ["N", 0.6667, 0.3333, 0.1769], ["N", 0.8333, 0.6667, 0.1769], ["N", 0.8333, 0.1667, 0.1769], ["Ga", 0.0, 0.5, 0.2179], ["Ga", 0.1667, 0.8333, 0.2179], ["Ga", 0.0, 0.0, 0.2179], ["Ga", 0.1667, 0.3333, 0.2179], ["Ga", 0.3333, 0.6667, 0.2179], ["Ga", 0.3333, 0.1667, 0.2179], ["Ga", 0.5, 0.5, 0.2179], ["Ga", 0.6667, 0.8333, 0.2179], ["Ga", 0.5, 0.0, 0.2179], ["Ga", 0.6667, 0.3333, 0.2179], ["Ga", 0.8333, 0.6667, 0.2179], ["Ga", 0.8333, 0.1667, 0.2179], ["N", 0.1667, 0.6667, 0.2314], ["N", 0.3333, 1.0, 0.2314], ["N", 0.1667, 0.1667, 0.2314], ["N", 0.3333, 0.5, 0.2314], ["N", 0.5, 0.8333, 0.2314], ["N", 0.5, 0.3333, 0.2314], ["N", 0.6667, 0.6667, 0.2314], ["N", 0.8333, 1.0, 0.2314], ["N", 0.6667, 0.1667, 0.2314], ["N", 0.8333, 0.5, 0.2314], ["N", 0.0, 0.8333, 0.2314], ["N", 1.0, 0.3333, 0.2314], ["H", 0.3333, 1.0, 0.2528], ["H", 0.1667, 0.1667, 0.2528], ["H", 0.3333, 0.5, 0.2528], ["H", 0.5, 0.8333, 0.2528], ["H", 0.6667, 0.6667, 0.2528], ["H", 0.6667, 0.1667, 0.2528], ["H", 0.8333, 0.5, 0.2528], ["H", 0.0, 0.8333, 0.2528], ["H", 1.0, 0.3333, 0.2528], ["O", 0.1057, 0.5609, 0.7704], ["O", 0.8681, 0.3472, 0.7511], ["Si", 0.6211, 0.8273, 0.6605], ["O", 0.4102, 0.0872, 0.7712], ["Si", 0.9214, 0.9356, 0.8715], ["Si", 0.8378, 0.2036, 0.9281], ["O", 0.7862, 0.951, 0.8689], ["O", 0.6075, 0.9895, 0.7776], ["O", 0.8841, 0.5862, 0.7606], ["O", 0.0035, 0.9701, 0.628], ["Si", 0.361, 0.1927, 0.6559], ["Si", 0.1036, 0.6825, 0.9425], ["O", 0.7895, 0.1333, 0.6229], ["Si", 0.077, 0.1535, 0.9414], ["Zr", 0.0886, 0.2145, 0.6884], ["O", 0.3156, 0.3058, 0.8787], ["Si", 0.8593, 0.7588, 0.8175], ["O", 0.0397, 0.991, 0.9428], ["O", 0.1554, 0.095, 0.76], ["Si", 0.9433, 0.8268, 0.9313], ["O", 0.6683, 0.434, 0.8255], ["O", 0.3008, 0.6243, 0.6249], ["Si", 0.6594, 0.2945, 0.6522], ["O", 0.0376, 0.2501, 0.7628], ["O", 0.4529, 0.4744, 0.9622], ["Zr", 0.4466, 0.3874, 0.7087], ["O", 0.0631, 0.0439, 0.7082], ["O", 0.7658, 0.458, 0.6469], ["O", 0.8904, 0.8428, 0.9001], ["Si", 0.2848, 0.3991, 0.8131], ["Si", 0.2872, 0.8906, 0.6479], ["O", 0.2684, 0.0975, 0.8465], ["O", 0.5077, 0.2361, 0.8748], ["Zr", 0.443, 0.6786, 0.9379], ["O", 0.4411, 0.4627, 0.8248], ["O", 0.9928, 0.558, 0.9629], ["O", 0.2977, 0.044, 0.7213], ["Si", 0.9152, 0.3587, 0.8775], ["O", 0.2916, 0.345, 0.7821], ["O", 0.6942, 0.6816, 0.8261], ["O", 0.5595, 0.9445, 0.8683], ["Si", 0.3986, 0.3268, 0.9452], ["O", 0.1535, 0.3418, 0.628], ["Si", 0.9862, 0.8315, 0.6417], ["O", 0.2722, 0.7802, 0.6714], ["O", 0.7152, 0.0695, 0.9117], ["O", 0.5686, 0.5073, 0.6262], ["O", 0.3169, 0.6606, 0.7148], ["O", 0.9162, 0.1275, 0.6676], ["O", 0.8441, 0.6945, 0.6272], ["O", 0.5464, 0.0619, 0.7286], ["O", 0.0275, 0.7483, 0.9238], ["O", 0.062, 0.0866, 0.8756], ["O", 0.3982, 0.9206, 0.624], ["Si", 0.3145, 0.6653, 0.681], ["Si", 0.9243, 0.2461, 0.7404], ["Si", 0.4104, 0.8593, 0.8851], ["O", 0.2547, 0.3125, 0.7271], ["O", 0.8239, 0.1996, 0.8647], ["O", 0.4026, 0.2089, 0.9646], ["Si", 0.6314, 0.9937, 0.744], ["O", 0.6901, 0.594, 0.6776], ["Si", 0.2013, 0.189, 0.858], ["O", 0.8128, 0.7282, 0.7261], ["O", 0.4699, 0.7041, 0.671], ["O", 0.3012, 0.0286, 0.663], ["O", 0.0247, 0.4917, 0.6274], ["O", 0.4969, 0.57, 0.7246], ["Si", 0.8034, 0.746, 0.6927], ["O", 0.3764, 0.6382, 0.7659], ["O", 0.3384, 0.5431, 0.9057], ["Si", 0.5955, 0.522, 0.8365], ["O", 0.522, 0.281, 0.6698], ["O", 0.7386, 0.8397, 0.6832], ["O", 0.6568, 0.8032, 0.629], ["O", 0.8013, 0.206, 0.9607], ["Si", 0.1837, 0.2526, 0.7582], ["O", 0.2999, 0.7067, 0.8715], ["Si", 0.9071, 0.7392, 0.7541], ["O", 0.483, 0.0751, 0.8327], ["Si", 0.4776, 0.3575, 0.8856], ["O", 0.8812, 0.4215, 0.8028], ["O", 0.6108, 0.799, 0.9612], ["O", 0.2377, 0.2626, 0.9351], ["Zr", 0.4465, 0.9748, 0.7977], ["O", 0.2104, 0.816, 0.9622], ["O", 0.0091, 0.3018, 0.7117], ["Si", 0.4018, 0.0908, 0.859], ["O", 0.9397, 0.8815, 0.8407], ["O", 0.2396, 0.5169, 0.8115], ["O", 0.9512, 0.7986, 0.6749], ["O", 0.2977, 0.6201, 0.9655], ["O", 0.3314, 0.21, 0.6244], ["O", 0.5725, 0.835, 0.7332], ["Si", 0.4453, 0.121, 0.7384], ["O", 0.2987, 0.2694, 0.6763], ["Si", 0.2188, 0.5699, 0.8925], ["Si", 0.8342, 0.4856, 0.8281], ["O", 0.0634, 0.8441, 0.7428], ["O", 0.8421, 0.7452, 0.958], ["O", 0.1272, 0.8211, 0.6312], ["O", 0.5958, 0.2274, 0.6222], ["O", 0.196, 0.5064, 0.6711], ["O", 0.5028, 0.3716, 0.9189], ["O", 0.2981, 0.7771, 0.7989], ["O", 0.8703, 0.4517, 0.8588], ["O", 0.3451, 0.9619, 0.8811], ["Si", 0.1634, 0.4882, 0.637], ["O", 0.8759, 0.7959, 0.7837], ["O", 0.0477, 0.1802, 0.9742], ["O", 0.4409, 0.8331, 0.9168], ["O", 0.7953, 0.0881, 0.7367], ["O", 0.9186, 0.6535, 0.8232], ["O", 0.1748, 0.2694, 0.8325], ["Si", 0.2536, 0.6244, 0.7868], ["O", 0.5121, 0.2884, 0.7319], ["O", 0.5824, 0.5052, 0.8705], ["O", 0.1578, 0.6176, 0.9187], ["O", 0.7443, 0.2372, 0.6694], ["O", 0.8679, 0.3428, 0.9105], ["O", 0.9754, 0.186, 0.9233], ["Si", 0.7762, 0.1201, 0.6559], ["Si", 0.7057, 0.563, 0.6444], ["Si", 0.1428, 0.0046, 0.7322], ["O", 0.6327, 0.9775, 0.6642], ["Si", 0.7198, 0.0442, 0.8781], ["O", 0.0863, 0.4365, 0.8771], ["Si", 0.9373, 0.4817, 0.7715], ["Si", 0.4429, 0.676, 0.7348]]}, "definitions": "The barrier for holes is the channel's valence edge less the insulator's, and that for electrons is the insulator's conduction edge less the channel's. By our own rule, the glass's valence edge passes over one filled level for every 20 anions, which in oxides usually puts it 0.2 to 0.7 eV under the highest, and with nitrogen can put it further. Its conduction edge passes over up to as many empty levels that are spread over fewer than ten atoms.", "run_times": ["r²SCAN and HSE06 on the channel's crystal (4 atoms): 11 s on 16 vCPUs (Intel Xeon).", "melt, quench and vibrations of the glass with PET-MAD, 6 runs (114 atoms): 2,374 to 2,482 s each on 4 vCPUs (AMD EPYC).", "r²SCAN relaxation of the glass in the DFT code, 6 runs (114 atoms): 124 to 277 s each on 16 vCPUs (AMD EPYC, Intel Xeon).", "levels of the glass in the DFT code, once with HSE06 and twice with dielectric-dependent PBE0, 6 runs (114 atoms): 188 to 464 s each on 16 vCPUs (AMD EPYC, Intel Xeon).", "melt and quench of the insulator on the channel with PET-MAD, 10 runs (297 atoms): 1,053 to 2,272 s each on 16 vCPUs (AMD EPYC, Intel Xeon).", "r²SCAN relaxation of the stack in the DFT code, 10 runs (387 atoms): 348 to 521 s each on 16 vCPUs (AMD EPYC)."]}